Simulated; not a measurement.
{"formula": "LiBr", "space_group": "Fm-3m", "property": "the elastic constants, and the bulk, shear and Young's moduli, in a hybrid", "method": {"name": "small strains in a hybrid, starting from the crystal as relaxed in B3LYP", "program": "dft", "run_in": "B3LYP", "as_run": ["The DFT code strained the relaxed crystal in B3LYP. Its stresses are corrected for a coarse k-mesh by runs of r²SCAN."], "in_general": "The crystal is strained slightly along each independent direction, in the hybrid that relaxed it and its own magnetic order. Each cell's atoms are relaxed on a coarse k-mesh, and r²SCAN's change of stress on a fine one corrects for that, except in a magnetic or correlated insulator, or where a strain nearly closes r²SCAN's gap. The moduli are Hill's means at 0 K. The DFT code relaxes the crystal and each strained cell's atoms, and gives the stresses. Our own scripts combine them and fit the constants."}, "notes": ["The DFT code strained the relaxed crystal in B3LYP. Its stresses are corrected for a coarse k-mesh by runs of r²SCAN."], "values": {"bulk_modulus_in_GPa": 24, "shear_modulus_in_GPa": 14, "Young's_modulus_in_GPa": 34}, "structure": {"cell": {"a": 5.57}, "sites": [["Li", "4a", 0, 0, 0], ["Br", "4b", 0.5, 0.5, 0.5]], "relaxed_in": "B3LYP", "starting_structure": "a measured one from the Crystallography Open Database"}, "notes_on_the_results": {"notes": ["Elastic constants in GPa (atoms relaxed under strains of about 1%): C₁₁ = 34.8, C₁₂ = 19.0, C₄₄ = 19.8.", "A polycrystal, by Hill's mean: bulk modulus 24.3 GPa, shear modulus 13.7 GPa, Young's modulus 34.5 GPa, Poisson's ratio 0.26.", "Held at the hybrid's lattice and not its own, and with its atoms relaxed, r²SCAN gives a bulk modulus of 22.4 GPa and a shear modulus of 15.3 GPa."]}, "run_times": {"this_calculation": ["r²SCAN relaxation in a fixed cell for the elastic constants, 3 runs (2 atoms, 432 k-points, 1 step): 2 to 4 s each on 4 vCPUs (AMD EPYC), summing to 10 s.", "B3LYP relaxation in a fixed cell for the elastic constants, 2 runs (2 atoms, 4×4×4 k-mesh, 1 step): 2 to 3 s each on 16 vCPUs (AMD EPYC).", "r²SCAN single point for the elastic constants, 4 runs (2 atoms): from 2 s (4×4×4 k-mesh) to 2 s (432 k-points) on 4 vCPUs (AMD EPYC), summing to 8 s.", "Together these used 2.5 vCPU-minutes."]}}